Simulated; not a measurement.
{"formula": "Ca3PuS4", "space_group": "P4/mmm", "property": "magnetic ground state among collinear orders", "method": {"name": "r²SCAN", "program": "dft", "known_error": "On compounds of Ce, Yb and the actinides in our tests, it told rightly whether a magnet has a net moment or is an antiferromagnet in 29 of 41, and gave moments to 30 of 43 that have no magnetic order."}, "notes": ["The moments are spins alone, and a site's is that within a sphere whose radius is about 0.4 of its atom's shortest bond.", "A label such as S2 counts that element's sites, in the structure's order.", "The values with spin–orbit coupling rest on a further run, with no atom moved and the spins started along c. All the others leave it out. A small change in an actinide's spin doesn't show that the coupling matters little.", "A partly filled 5f shell has several states in r²SCAN, and a calculation can end in one that is up to 0.1 eV per atom above the lowest, with another gap and another ranking of the magnetic orders. In our tests, r²SCAN's volumes for metals with moments on plutonium ran from 6% too small to 10% too large.", "The moments on plutonium are the spins alone, without the orbital moment, which opposes the spin and is usually as large or larger. The real moments on plutonium, and their order, may be quite different, and in many such metals they vanish. With five 5f electrons plutonium's real moment is about 1 μB at most, and with six it is zero, so a larger spin here doesn't mean a larger real moment.", "DFT can miss strong correlation in the 5f bands of plutonium, so the real states at the Fermi level may be quite different.", "r²SCAN can give a metal moments that are too large, or that the real one lacks, and can choose the wrong order."], "caution": "Some of these results are doubtful; see the notes after them.", "values": {"magnetic_order": "antiferromagnetic", "kind_of_order_is_decided_in_this_method": true, "net_moment_μB_per_formula_unit": 0.0, "site_moments_μB": {"Pu": [5.11, -5.11], "S2": [0.06, -0.06]}, "with_spin_orbit": {"sizes_of_spin_moments_μB": {"Pu": 4.92}}, "without_it_on_the_same_k_points": {"sizes_of_spin_moments_μB": {"Pu": 5.11}}, "list_of_orders": [{"order": "the ground state's order (spins opposed in none of the Pu–Pu pairs at 4.02 Å, none at 5.68 Å and all at 11.45 Å)", "energy_meV_per_magnetic_atom": -5.4}, {"order": "spins opposed in none of the Pu–Pu pairs at 4.02 Å, none at 5.68 Å and half at 11.45 Å", "energy_meV_per_magnetic_atom": -1.1}, {"order": "parallel spins", "energy_meV_per_magnetic_atom": 0}, {"order": "spins opposed in 1/4 of the Pu–Pu pairs at 4.02 Å, half at 5.68 Å and none at 11.45 Å", "energy_meV_per_magnetic_atom": 30}, {"order": "spins opposed in half of the Pu–Pu pairs at 4.02 Å, all at 5.68 Å and none at 11.45 Å", "energy_meV_per_magnetic_atom": 94}]}, "structure": {"cell": {"a": 4.019, "c": 11.453}, "sites": [["Ca", "1a", 0, 0, 0], ["Ca", "2h", 0.5, 0.5, 0.2484], ["Pu", "1b", 0, 0, 0.5], ["S", "1c", 0.5, 0.5, 0], ["S", "1d", 0.5, 0.5, 0.5], ["S", "2g", 0, 0, 0.2482]], "relaxed_in": "r²SCAN", "starting_structure": "a calculated one from the Alexandria database"}, "ground_state": {"method": "r²SCAN", "program": "dft", "energy_above_hull_meV_per_atom": 28}, "notes_on_the_results": {"notes": ["By their coarse meshes of k-points, the list's energies can be several meV off.", "Spins are parallel out to 11.37 Å, and opposed in all of the Pu–Pu pairs at 11.45 Å and in none at 12.06 Å. The spins form alternating (001) layers, 11.5 Å apart. The pairs that S bridges at over 140° are Pu–S–Pu at 5.68 Å (180°), all parallel.", "This is the lowest state found from eight collinear starts. The list's distances and energies, per Pu, are from rougher runs with fewer k-points, on the structure relaxed from parallel spins. With the full k-points, and relaxed only where that promised a gain, this state lies 5.2 meV per Pu below parallel spins. Relaxing this order promised next to no gain, so its structure is the one to which the parallel start relaxed. The list leaves out further states, from +94 up.", "Spin–orbit coupling takes the ground state's density of states at the Fermi level from 0.20 to 0.69 per eV per atom. So large a change may come from a sharp peak, and is then unreliable."]}}